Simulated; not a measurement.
{"formula": "Cu2BeSiS4", "space_group": "I-42m", "property": "surface energy and band edges", "of": {"face": "(1 0 2)", "termination": "Cu2BeSiS4, with Cu2BeSiS4 at 1.82 Å beneath it as cut"}, "method": {"name": "r²SCAN on a slab, with HSE06 for the band edges that are marked so", "program": "dft", "known_error": "In our tests on ten faces, ionisation energies were on average 0.4 eV off in HSE06 and 0.8 in r²SCAN, and up to 1.1 and 1.7 too low (MgO), and seven faces' affinities 0.3 and 0.4 eV off on average, and up to 0.9 and 1.2; the surface energy is untested."}, "notes": ["The band edges are the crystal's own, and leave out the face's states in the gap.", "The cut breaks 5.5 Cu–S (2.27 Å), 2.7 Be–S (2.15 Å) and 2.7 Si–S (2.16 Å) bonds per nm², for the two new faces together.", "The slab is bare and stoichiometric. A learned potential (PET-OMat) chose its cut and starting positions, from which r²SCAN relaxed it, with its middle held. A reconstruction may have been missed.", "The remaining notes are on the crystal's structure and ground state.", "r²SCAN puts Cu's and Ag's filled d levels too high, so such a compound's gap is typically 0.6 to 1.1 eV too narrow, and can close."], "caution": "The crystal's structure or ground state is in some doubt; see the notes after the results.", "structure": {"cell": {"a": 5.005, "c": 10.596}, "sites": [["Cu", "4d", 0, 0.5, 0.25], ["Be", "2a", 0, 0, 0], ["Si", "2b", 0, 0, 0.5], ["S", "8i", 0.2493, 0.2493, 0.1158]], "relaxed_in": "r²SCAN", "starting_structure": "a calculated one, made by putting other elements into a structure from the Materials Project or the Crystallography Open Database and relaxing it with the learned potential PET-OMat", "slab": {"atoms": 72, "thickness_A": 16.4, "surface_cell": {"a": 5.01, "b": 14.58, "gamma": 90.0}}}, "values": {"surface_energy_J_per_m2": 0.59, "ionisation_energy_eV": 5.47, "electron_affinity_eV": 3.61, "ionisation_energy_hse06_eV": 6.11, "electron_affinity_hse06_eV": 3.4, "gap_at_face_eV": 0.64, "empty_surface_states_below_conduction_bottom_eV": 1.22, "tensile_surface_stress_averaged_over_directions_N_per_m": 0.6, "outer_atoms_move_out_from_slab_middle_A": {"S": {"least": -0.03, "greatest": 0.32}, "Be": -0.44, "Si": -0.71, "Cu": -0.43}}, "ground_state": {"method": "r²SCAN", "program": "dft", "energy_above_hull_meV_per_atom": 35, "magnetic_order": "none"}, "notes_on_the_results": {"notes": ["The remaining notes are on the crystal's structure and ground state.", "The crystal lies 35 meV per atom above another structure of this formula, one from our own calculations in space group I-4."]}, "run_times": {"this_property": ["The learned potential PET-OMat, first guess at the structure, which DFT may not use (8 atoms): 8 s on 4 vCPUs (Intel Xeon).", "The learned potential PET-OMat, screening and relaxations of candidate slabs, 3 runs (at most 128 atoms): from 41 s (1 face) to 4.9 min (13 faces) on 16 vCPUs (AMD EPYC), summing to 6.9 min.", "r²SCAN relaxation in a fixed cell, 6 runs (cell with vacuum): from 21 s (24 atoms, 16 k-points, 5 steps) to 90 s (72 atoms, 10 k-points, 6 steps) on 16 vCPUs (AMD EPYC), summing to 4.8 min.", "r²SCAN single point, 7 runs (cell with vacuum): from 17 s (48 atoms, 4 k-points) to 70 s (80 atoms, 12 k-points) on 16 vCPUs (AMD EPYC), summing to 5.0 min.", "r²SCAN single point, 6 runs: from 4 s (8 atoms, 80 k-points) to 19 s (32 atoms, 16 k-points, cell with vacuum) on 4 vCPUs (AMD EPYC), summing to 67 s.", "r²SCAN single point with band energies, 3 runs (cell with vacuum): from 29 s (32 atoms, 16 k-points, bands at 28 k-points) to 2.8 min (72 atoms, 12 k-points, bands at 18 k-points) on 16 vCPUs (AMD EPYC), summing to 5.7 min.", "r²SCAN single point with band energies (8 atoms, 75 k-points, bands at 1 k-point): 3 s on 4 vCPUs (AMD EPYC).", "HSE06 single point with band energies (8 atoms, 75 k-points, bands at 4 k-points): 16 s on 16 vCPUs (AMD EPYC).", "HSE06 single point, 3 runs (cell with vacuum): from 2.4 min (24 atoms, 9 k-points) to 3.2 h (48 atoms, 8 k-points) on 16 vCPUs (AMD EPYC), summing to 3.5 h.", "Together these used 62 vCPU-hours.", "These runs were for 3 cuts of its faces together."]}}